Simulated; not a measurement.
{"formula": "CaRh4In", "space_group": "F-43m", "property": "electric field gradients and quadrupole couplings", "method": {"name": "r²SCAN", "program": "dft", "known_error": "In our tests on 74 crystals, 83 quadrupole couplings of various elements lay typically 10% from the measured ones, and within 25% four times in five, though small ones can be far off."}, "notes": ["The gradients are for atoms at rest. Vzz is the tensor's principal value of largest size.", "Spin–orbit coupling is left out, which can move the gradients at and beside In. In our tests it moved some heavy elements' by next to nothing, and Bi's in Bi₂Se₃ by over half."], "structure": {"cell": {"a": 7.401}, "sites": [["Ca", "4a", 0, 0, 0], ["Rh", "16e", 0.6245, 0.6245, 0.6245], ["In", "4c", 0.25, 0.25, 0.25]], "relaxed_in": "r²SCAN", "starting_structure": "a calculated one from the Alexandria database"}, "values": {"sites": {"Ca": {"Vzz_1e21_V_per_m2": 0.0}, "Rh": {"Vzz_1e21_V_per_m2": 0.26, "asymmetry": 0.0, "Vzz_axis": "along ⟨111⟩"}, "In": {"Vzz_1e21_V_per_m2": 0.0}}}, "ground_state": {"method": "r²SCAN", "program": "dft", "energy_above_hull_meV_per_atom": 85, "magnetic_order": "none"}, "notes_on_the_results": {"notes": ["Among the atoms of Rh, Vzz lies along 4 different directions.", "By Löwdin's projections, Rh's d orbitals hold 8.32 electrons, and dxy + dx²−y² − (dxz + dyz)/2 − dz² is +0.29, with z along the axis of Vzz. These counts move charge from anions to cations, so they compare only between sites with like neighbours, and to about 0.03 electron. A positive imbalance makes Vzz more positive, but uneven p orbitals, which aren't counted, often outweigh it."]}, "run_times": {"this_property": ["r²SCAN single point with electric field gradients, 2 runs (6 atoms): 20 s (12×12×12 k-mesh) and 36 s (16×16×16 k-mesh) on 4 vCPUs (Intel Xeon).", "r²SCAN single point (6 atoms, 1,024 k-points): 6 s on 4 vCPUs (AMD EPYC).", "Together these used 4.1 vCPU-minutes."]}}